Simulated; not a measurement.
{"formula": "Ca2Al", "space_group": "Pnma", "property": "plasma frequency and Fermi velocity", "method": {"name": "r²SCAN", "program": "The DFT code and BoltzTraP2 26.3.1", "known_error": "In our tests on 28 metals, its plasma frequencies missed the measured ones by 13% in the median and were mostly too high, most of all in the magnets Fe and FeSn, at 1.7 and 2.6 times the measured."}, "notes": ["BoltzTraP2 interpolated the bands from 693 irreducible k-points. The sums over the Fermi surface are at 300 K, without spin–orbit coupling. The plasma frequency is Drude's, unscreened. All electrons are taken to have one mean free path λ, which isn't calculated. Correlations that make electrons heavier are left out."], "structure": {"cell": {"a": 7.115, "b": 5.275, "c": 9.786}, "sites": [["Ca", "4c", 0.0343, 0.25, 0.2004], ["Ca", "4c", 0.1741, 0.25, 0.5667], ["Al", "4c", 0.2232, 0.25, 0.889]], "relaxed_in": "r²SCAN", "starting_structure": "a calculated one from the Alexandria database"}, "values": {"plasma_frequency_eV": 1.92, "rms_fermi_velocity_1e5_m_per_s": 2.48, "resistivity_times_mean_free_path_1e-16_ohm_m2": 37.3, "lowest_plasma_frequency_eV": 1.53, "highest_plasma_frequency_eV": 2.11, "resistivity_times_mean_free_path_along_best_axis_1e-16_ohm_m2": 28.5, "resistivity_times_mean_free_path_along_worst_axis_1e-16_ohm_m2": 62.2}, "ground_state": {"method": "r²SCAN", "program": "dft", "energy_above_hull_meV_per_atom": 36, "magnetic_order": "none"}, "notes_on_the_results": {"notes": ["The plasma frequency is 2.11 eV along a, 2.07 along b and 1.53 along c, with a root mean square of 1.92. On their own k-mesh, these sums have 0.70 states per eV and atom at the Fermi level.", "The resistivity times λ is 28.5 × 10⁻¹⁶ Ω m² along b, 34.2 along a and 62.2 along c, with a harmonic mean of 37.3."]}, "run_times": {"this_property": ["r²SCAN single point with band energies, 7 runs (12 atoms, 120 k-points): from 8 s (bands at 108 k-points) to 20 s (bands at 320 k-points) on 16 vCPUs, summing to 93 s.", "BoltzTraP2, band interpolation and Boltzmann transport, 4 runs (12 atoms, 10 bands): from 2 s (48 irreducible k-points) to 5 s (693 irreducible k-points) on 4 vCPUs (AMD EPYC), summing to 11 s.", "Together these used 26 vCPU-minutes."]}}